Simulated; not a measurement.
{"formula": "Li2GeF6", "space_group": "P4_2/mnm", "property": "elastic stiffness", "method": {"name": "r²SCAN, from the stresses under strains of about 1% with the atoms relaxed, at 0 K", "program": "dft", "known_error": "In our tests of r²SCAN on semiconductors and insulators without moments, the bulk modulus was typically 6% from the measured one (167 crystals), and the shear modulus 4%, mostly too high (57)."}, "notes": ["The constants are the independent ones, in Voigt's notation, with x along a and y in the plane of a and b.", "The first three moduli are a polycrystal's, as Hill's means of Reuss's and Voigt's bounds, and they give the sound speeds and the Debye temperature. The hydrostatic bulk modulus is a single crystal's, in the limit of zero pressure. The minimum conductivity is Cahill's estimate of what vibrations alone would carry in the same solid fully disordered, at high temperature, and isn't the crystal's.", "An elastically stable crystal can still have unstable vibrations.", "The remaining notes are on the crystal's structure and ground state.", "The gap of a halide in r²SCAN is typically 25 to 35% too narrow, by our tests."], "structure": {"cell": {"a": 4.558, "c": 8.756}, "sites": [["Li", "4e", 0, 0, 0.3384], ["Ge", "2a", 0, 0, 0], ["F", "4f", 0.2805, 0.2805, 0], ["F", "8j", 0.3096, 0.3096, 0.3493]], "relaxed_in": "r²SCAN", "starting_structure": "a calculated one from the Materials Project"}, "values": {"bulk_modulus_GPa": 59.0, "shear_modulus_GPa": 35.1, "young_modulus_GPa": 87.8, "poisson_ratio": 0.25, "elastically_stable": true, "elastic_constants_GPa": {"C11": 97.4, "C12": 51.7, "C13": 28.7, "C33": 118, "C44": 33.5, "C66": 46.3}, "density_g_per_cm3": 3.66, "hydrostatic_bulk_modulus_GPa": 59.0, "bulk_modulus_bounds_GPa": [59.0, 59.0], "shear_modulus_bounds_GPa": [33.9, 36.3], "universal_anisotropy_index": 0.34, "bulk_over_shear_modulus": 1.68, "young_moduli_along_x_y_z_GPa": [68.3, 68.3, 107], "linear_compressibilities_along_x_y_z_per_TPa": [5.6, 5.6, 5.74], "longitudinal_sound_speed_km_per_s": 5.38, "transverse_sound_speed_km_per_s": 3.1, "mean_sound_speed_km_per_s": 3.44, "debye_temperature_K": 473, "minimum_lattice_thermal_conductivity_W_per_m_K": 1.4}, "ground_state": {"method": "r²SCAN", "program": "dft", "energy_above_hull_meV_per_atom": 0, "magnetic_order": "none"}, "run_times": {"this_property": ["r²SCAN relaxation in a fixed cell for the elastic constants, 4 runs (18 atoms, 100 k-points): from 10 s (4 steps) to 12 s (5 steps) on 16 vCPUs (AMD EPYC), summing to 44 s.", "r²SCAN relaxation in a fixed cell for the elastic constants (18 atoms, 100 k-points, 2 steps): 8 s on 4 vCPUs (AMD EPYC).", "Together these used 12 vCPU-minutes."]}}